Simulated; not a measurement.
{"formula": "CsAgC2", "space_group": "P4_2/mmc", "property": "relaxed structure and formation energy", "method": {"name": "r²SCAN", "program": "dft", "known_error": "On alloys and other crystals with few anions or none in our tests, it missed measured formation enthalpies by 0.05 eV per atom and volumes by 1.5% on average. Its competing phases and elements may have used any of our builds. Put on one zero, their energies agreed within 0.13 meV per atom in nine of ten, but about one magnetic run in fifty ended in another state."}, "notes": ["A learned potential took the relaxation's first steps, and DFT finished it. No distortion of lower symmetry was looked for, except any that an order of spins or orbitals brings, so the crystal may be unstable against one.", "The hull is built from a list of measured and predicted phases of these elements, in the same method. Most of those were relaxed by a learned potential and then loosely by DFT, which in a few left the potential's cell as it was.", "In our tests the cohesive energies of 22 transition metals missed by 0.4 eV per atom on average, and a compound carries its elements' errors in proportion.", "The formation energy is relative to bcc Cs, fcc Ag and graphite.", "Our list of phases has no other structure of this formula, so none was compared.", "In an intermetallic compound, boride, carbide or silicide of a transition metal, the gap in r²SCAN can be too wide as well as too narrow."], "values": {"formation_energy_eV_per_atom": 0.314, "energy_above_hull_meV_per_atom": 360, "cohesive_energy_eV_per_atom": 4.38, "band_gap_eV": 2.69, "gap_is_direct": true, "least_direct_gap_eV": 2.69, "density_g_per_cm3": 3.63, "volume_Å3_per_atom": 30.27, "magnetic_order": "none", "dimensions_of_bonding": 3, "is_polar": false, "nearest_neighbours_Å": {"C–C": 1.24, "Ag–C": 2.02, "Cs–C": 3.47}, "neighbours": {"Cs": "8 C at 3.47 Å", "Ag": "2 C at 2.02 Å (180° apart)", "C": "1 C at 1.24 Å, 1 Ag at 2.02 Å (C–C–Ag 180°) and 4 Cs at 3.47 Å"}, "lowest_mixture_of_other_formulas": [{"formula": "CsC8", "space_group": "Fddd", "share_of_atoms": 0.562, "formation_energy_eV_per_atom": -0.08, "structure_is_by_analogy": true}, {"formula": "Ag", "share_of_atoms": 0.25}, {"formula": "Cs", "share_of_atoms": 0.188}], "energy_above_that_mixture_meV_per_atom": 360}, "structure": {"cell": {"a": 5.276, "c": 8.698}, "sites": [["Cs", "2e", 0, 0, 0.25], ["Ag", "2b", 0.5, 0.5, 0], ["C", "4k", 0.1175, 0.5, 0.5]], "relaxed_in": "r²SCAN", "before_relaxation": {"source": "a calculated one from the Materials Project", "space_group": "P4_2/mmc", "cell": {"a": 5.321, "c": 9.013}, "sites": [["Cs", "2e", 0, 0, 0.25], ["Ag", "2b", 0.5, 0.5, 0], ["C", "4k", 0.1174, 0.5, 0.5]]}}, "notes_on_the_results": {"notes": ["The relaxed crystal is itself among the listed phases, one from the Materials Project, and the Materials Project or the COD lists a sample in its space group.", "No moments survive from a start with parallel spins.", "The band gap is direct, at M."]}, "run_times": {"relaxation_and_ground_state": ["r²SCAN single point, 2 runs (8 atoms): 8 s (36 k-points, spin-polarised) and 9 s (150 k-points) on 4 vCPUs (AMD EPYC).", "r²SCAN relaxation (8 atoms, 36 k-points, 5 steps): 9 s on 4 vCPUs (AMD EPYC).", "r²SCAN single point with band energies, 2 runs (8 atoms, 36 k-points): 6 s (bands at 3 k-points) and 11 s (bands at 46 k-points) on 4 vCPUs (AMD EPYC).", "Together these used 2.9 vCPU-minutes."]}}